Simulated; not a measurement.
{"formula": "TlAuPuSe3", "space_group": "Cmcm", "property": "orbital make-up of the electronic states", "method": {"name": "r²SCAN+rVV10, with Löwdin's projections of the states", "program": "our DFT code", "known_error": "In our tests on 61 crystals, our DFT code and VASP agreed within 0.05 eV on a centre and 1 point on a share nine times in ten, but another choice of orbitals often changes a share by 10 to 60% of itself, and typically moves a centre by 0.1 eV, or by 0.3 for an early metal's d and 0.7 for a metal's p."}, "notes": ["Our DFT code projects the states on free atoms' orbitals, made orthogonal by Löwdin's method, and our own script averages over energy, so counts and shares are approximate.", "A shell's centre is the mean energy of the middle 80% of its filled states, over all its element's atoms, and its marks are the means around their 10% and 90% points. Its count includes its share of the bonds, so a formally empty shell has one too.", "Energies are from the valence-band top, and states are counted down to −12 eV, or −17 for Tl 6s, Tl 6p, Pu 6d and Se 4p. A shell may have gaps between its marks, so its centre is a mean and needn't be a level. Weight in a distant band can pull a mark far out, and the centre too.", "In reality the 5f states of Pu are much changed by spin–orbit coupling and by correlation, which are left out, so their figures are only a rough guide.", "The shares of the highest filled and the lowest empty state are means over any states that are degenerate with them. Those within 0.3 eV can differ, since a flatter band nearby can outweigh that state.", "The rest of the states lies in shells that aren't named, such as most elements' outer s, or in no orbital, as between the atoms. Most metals' empty p shells aren't projected on, so their neighbours' counts and shares take in part of that weight.", "The d shell of Pu is wide enough to take in part of the neighbours' states, so its weight in the filled states can be too high.", "These states are calculated without spin–orbit coupling, which would split Au 5d, Se 4p and Tl 6p, and could mix or swap the make-up of the band edges.", "The remaining notes are on the crystal's structure and ground state.", "A partly filled 5f shell has several states in r²SCAN, and a calculation can end in one that is up to 0.1 eV per atom above the lowest, with another gap and another ranking of the magnetic orders.", "r²SCAN puts the filled 5f levels of plutonium too high and the empty ones too low, so the real gap may be much wider than r²SCAN's.", "With spin–orbit coupling a gap in r²SCAN+rVV10 is usually too narrow, so it needn't be nearer the real one than the gap without.", "r²SCAN+rVV10 can choose the wrong magnetic order, or give one to a crystal that really has none."], "caution": "The crystal's structure or ground state is in some doubt; see the notes after the results.", "structure": {"cell": {"a": 4.179, "b": 14.027, "c": 10.749}, "sites": [["Tl", "4c", 0, 0.2502, 0.25], ["Au", "4c", 0, 0.5587, 0.25], ["Pu", "4a", 0, 0, 0], ["Se", "4c", 0, 0.9337, 0.25], ["Se", "8f", 0, 0.3651, 0.5363]], "relaxed_in": "r²SCAN+rVV10", "starting_structure": "a calculated one from the Alexandria database"}, "values": {"filled_shells": {"Tl 6s": {"electrons_per_atom": 1.9, "centre_eV": -4.67, "lower_mark_eV": -6.3, "upper_mark_eV": -1.5}, "Tl 6p": {"electrons_per_atom": 0.9, "centre_eV": null, "lower_mark_eV": null, "upper_mark_eV": -1.1}, "Au 5d": {"electrons_per_atom": 9.5, "centre_eV": -4.01, "lower_mark_eV": -5.0, "upper_mark_eV": -1.6}, "Pu 6d": {"electrons_per_atom": 2.4, "centre_eV": null, "lower_mark_eV": null, "upper_mark_eV": -1.3}, "Pu 5f": {"electrons_per_atom": 5.2, "centre_eV": -1.47, "lower_mark_eV": -2.4, "upper_mark_eV": -0.5}, "Se 4p": {"electrons_per_atom": 4.4, "centre_eV": -2.6, "lower_mark_eV": -5.1, "upper_mark_eV": -0.8}}, "shares_within_0.3_eV_of_the_valence_band_top_percent": {"Pu 5f": 46, "Se 4p": 34, "Au 5d": 10, "Tl 6s": 5, "Pu 6d": 1, "Tl 6p": 1, "the rest": 2}, "shares_within_0.3_eV_of_the_conduction_band_bottom_percent": {"Pu 5f": 86, "Se 4p": 8, "Au 5d": 2, "Pu 6d": 2, "Tl 6p": 1, "the rest": 1}, "shares_of_the_highest_filled_state_percent": {"Se 4p": 46, "Au 5d": 20, "Tl 6s": 15, "Pu 5f": 15, "Tl 6p": 1, "the rest": 3}, "shares_of_the_lowest_empty_state_percent": {"Pu 5f": 95, "Tl 6p": 3, "Au 5d": 1, "the rest": 1}, "other_spins_edge_below_the_valence_band_top_eV": 0.1, "other_spins_edge_above_the_conduction_band_bottom_eV": 1.32, "top_and_bottom_have_opposite_spins": true}, "ground_state": {"method": "r²SCAN+rVV10", "program": "our DFT code", "energy_above_hull_meV_per_atom": 16, "magnetic_order": "ferromagnetic", "kind_of_order_is_decided_in_this_method": false}, "notes_on_the_results": {"notes": ["Part of Tl 6p lies far down, among the s bands, which pull its lower mark down to −12.8 eV, and can pull its centre too, which comes out at −4.20 eV, so neither is given as a value.", "Part of Pu 6d lies far down, among the s bands, which pull its lower mark down to −12.9 eV, and can pull its centre too, which comes out at −4.58 eV, so neither is given as a value.", "The remaining notes are on the crystal's structure and ground state.", "The ground state's moments on plutonium are the spins alone, without the orbital moments that spin–orbit coupling brings. The real moments on plutonium, and their order, may be quite different, or they may vanish.", "The magnetic order is undecided, since the states that were compared may fill their orbitals differently."]}, "run_times": {"this_property": ["Our DFT code, r²SCAN+rVV10 single point with density of states (12 atoms, 147 k-points, 1,176-point k-mesh for the density of states, spin-polarised): 7.4 min on 16 vCPUs (Intel Xeon)."]}}